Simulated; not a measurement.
{"formula": "La4Ni3O10", "space_group": "Cmce", "property": "the elastic constants, and the bulk, shear and Young's moduli, in a hybrid", "method": {"name": "small strains in a hybrid, starting from the crystal as relaxed in r²SCANh", "program": "dft", "run_in": "r²SCANh", "as_run": ["There are no elastic constants in r²SCANh. A strained cell's energy doesn't fit a stress that is linear in the strain, as happens near an instability. That was in r²SCAN at r²SCANh's lattice, where the cells are first relaxed, so none was run in r²SCANh."], "in_general": "The crystal is strained slightly along each independent direction, in the hybrid that relaxed it and its own magnetic order. Each cell's atoms are relaxed on a coarse k-mesh, and r²SCAN's change of stress on a fine one corrects for that, except in a magnetic or correlated insulator, or where a strain nearly closes r²SCAN's gap. The moduli are Hill's means at 0 K. The DFT code relaxes the crystal and each strained cell's atoms, and gives the stresses. Our own scripts combine them and fit the constants."}, "structure": {"cell": {"a": 5.399, "b": 27.884, "c": 5.483}, "sites": [["La", "8f", 0, 0.068, 0.4987], ["La", "8f", 0, 0.1987, 0.4901], ["Ni", "4a", 0, 0, 0], ["Ni", "8f", 0, 0.1386, 0.9982], ["O", "8e", 0.25, 0.0097, 0.25], ["O", "8e", 0.25, 0.1324, 0.25], ["O", "8e", 0.25, 0.3543, 0.25], ["O", "8f", 0, 0.0667, 0.939], ["O", "8f", 0, 0.2165, 0.0412]], "relaxed_in": "r²SCANh", "starting_structure": "a measured one from the Crystallography Open Database"}, "values": {"bulk_modulus_in_GPa": null, "shear_modulus_in_GPa": null, "Young's_modulus_in_GPa": null}, "notes_on_the_results": {"notes": ["There are no elastic constants in r²SCANh. A strained cell's energy doesn't fit a stress that is linear in the strain, as happens near an instability. That was in r²SCAN at r²SCANh's lattice, where the cells are first relaxed, so none was run in r²SCANh."]}, "run_times": {"this_calculation": ["r²SCAN relaxation in a fixed cell for the elastic constants, 7 runs (34 atoms, 9×9×9 k-mesh, spin-polarised): from 17 min (9 steps) to 3.0 h (14 steps) on 16 vCPUs (AMD EPYC), summing to 8.2 h."]}}